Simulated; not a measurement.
{"series": "on GaN(10-10), with one NH₂ on each top Ga and one H on each top N: TiL₄ binds at N–H and loses L as HL", "what_changes": "the ligand L", "about": "These values are gathered from the members' own records, and the series may have further members that aren't given here. A pair of members is compared in the methods that have both. The methods disagree on it if two put it in opposite orders, each by more than any stated margin, and it's otherwise too close to tell if one is within that margin. Signs are counted likewise. A percentage is null where the mean size is within the margin. Agreement between methods doesn't show that they're right.", "quantities": [{"quantity": "the barrier from the lowest earlier minimum on the surface to the saddle, in eV", "methods_and_checks": ["Plane-wave PAW DFT on slabs in VASP 6.6.1, with no zero-point terms. A learned potential proposed the structures, r²SCAN+rVV10 converged them, and any other method is a single point on those. This sort of step missed our check against measurements. Against 4 measured apparent activation energies, of silanes with silica's OH and of water with Al–CH₃, with zero-point terms added, r²SCAN+rVV10 was off by 0.27 eV on average (31% of their mean size), and too low in 2. On the same structures the error was 0.26 eV (30%) in HSE06-D3(BJ), 0.28 eV (33%) in rev-vdW-DF2, 0.48 eV (56%) in RPBE. Of 5 differences over 0.3 eV between those cases, r²SCAN+rVV10 had the right sign in 3, and was off by 0.45 eV (55%) on average. One reference was measured in supercritical CO₂, and one is our slope through two measured rates. No barrier of a metal precursor, or on a nitride, was checked. As a rough test of energies, one molecule's ligand exchanges in r²SCAN+rVV10 released this share of a whole cycle's measured heat, which includes the film's condensation: 72% for Al₂O₃. These checks, and any counts of repeated searches, are from calculations in our DFT code, another code. On our DFT code's structures for 81 cases, VASP's barriers and energies differed from that code's by a mean 0.016 eV in r²SCAN+rVV10 (1.4% of their mean size), by 0.009 eV or less in HSE06-D3(BJ) and RPBE (under 1%), and by 0.031 eV in rev-vdW-DF2 (3%). In the 38 quickest of 64 cases that were repeated whole, r²SCAN+rVV10's values differed by a median 0.013 eV (1%). But three of those searches ended with another path or site, and had values up to fourfold, or 1.5 eV, apart. RPBE has no dispersion term, so can put a state that dispersion binds, as it does a large adsorbed molecule, far too high. The methods' agreement is therefore also counted without it."], "members": [{"member": "Cl", "note": "Its own record lists a doubt.", "r²SCAN+rVV10": 0.96, "HSE06-D3(BJ)": 0.94, "rev-vdW-DF2": 0.88, "RPBE": 0.78}, {"member": "NMe₂", "note": "Its own record lists a doubt.", "r²SCAN+rVV10": 0.79, "HSE06-D3(BJ)": 0.79, "rev-vdW-DF2": 0.82, "RPBE": 1.07}], "agreement": {"margin": 0.03, "all methods but RPBE": {"on_each_member's_sign": {"agree": 2, "disagree": 0}, "on_each_pair's_order": {"agree": 1, "disagree": 0}}, "all methods": {"on_each_member's_sign": {"agree": 2, "disagree": 0}, "on_each_pair's_order": {"agree": 0, "disagree": 1}}, "HSE06-D3(BJ) against r²SCAN+rVV10": {"on_each_member's_sign": {"agree": 2, "disagree": 0}, "on_each_pair's_order": {"agree": 1, "disagree": 0}, "mean_difference": -0.01, "mean_absolute_difference_as_percent_of_the_mean_size": 1.1, "mean_absolute_difference_in_changes_between_members_as_percent_of_their_mean_size": 11.8}, "rev-vdW-DF2 against r²SCAN+rVV10": {"on_each_member's_sign": {"agree": 2, "disagree": 0}, "on_each_pair's_order": {"agree": 1, "disagree": 0}, "mean_difference": -0.025, "mean_absolute_difference_as_percent_of_the_mean_size": 6.3, "mean_absolute_difference_in_changes_between_members_as_percent_of_their_mean_size": 64.7}, "RPBE against r²SCAN+rVV10": {"on_each_member's_sign": {"agree": 2, "disagree": 0}, "on_each_pair's_order": {"agree": 0, "disagree": 1}, "mean_difference": 0.05, "mean_absolute_difference_as_percent_of_the_mean_size": 26.3, "mean_absolute_difference_in_changes_between_members_as_percent_of_their_mean_size": 270.6}}}, {"quantity": "the largest rise on the whole way from the reactants to the products, any desorption included, in eV", "methods_and_checks": ["Plane-wave PAW DFT on slabs in VASP 6.6.1, with no zero-point terms. A learned potential proposed the structures, r²SCAN+rVV10 converged them, and any other method is a single point on those. This sort of step missed our check against measurements. Against 4 measured apparent activation energies, of silanes with silica's OH and of water with Al–CH₃, with zero-point terms added, r²SCAN+rVV10 was off by 0.27 eV on average (31% of their mean size), and too low in 2. On the same structures the error was 0.26 eV (30%) in HSE06-D3(BJ), 0.28 eV (33%) in rev-vdW-DF2, 0.48 eV (56%) in RPBE. Of 5 differences over 0.3 eV between those cases, r²SCAN+rVV10 had the right sign in 3, and was off by 0.45 eV (55%) on average. One reference was measured in supercritical CO₂, and one is our slope through two measured rates. No barrier of a metal precursor, or on a nitride, was checked. As a rough test of energies, one molecule's ligand exchanges in r²SCAN+rVV10 released this share of a whole cycle's measured heat, which includes the film's condensation: 72% for Al₂O₃. These checks, and any counts of repeated searches, are from calculations in our DFT code, another code. On our DFT code's structures for 81 cases, VASP's barriers and energies differed from that code's by a mean 0.016 eV in r²SCAN+rVV10 (1.4% of their mean size), by 0.009 eV or less in HSE06-D3(BJ) and RPBE (under 1%), and by 0.031 eV in rev-vdW-DF2 (3%). In the 38 quickest of 64 cases that were repeated whole, r²SCAN+rVV10's values differed by a median 0.013 eV (1%). But three of those searches ended with another path or site, and had values up to fourfold, or 1.5 eV, apart. RPBE has no dispersion term, so can put a state that dispersion binds, as it does a large adsorbed molecule, far too high. The methods' agreement is therefore also counted without it."], "members": [{"member": "Cl", "note": "Its own record lists a doubt.", "r²SCAN+rVV10": 1.23, "HSE06-D3(BJ)": 1.14, "rev-vdW-DF2": 1.1, "RPBE": 0.78}, {"member": "NMe₂", "note": "Its own record lists a doubt.", "r²SCAN+rVV10": 0.79, "HSE06-D3(BJ)": 0.79, "rev-vdW-DF2": 0.82, "RPBE": 2.44}], "agreement": {"margin": 0.03, "all methods but RPBE": {"on_each_member's_sign": {"agree": 2, "disagree": 0}, "on_each_pair's_order": {"agree": 1, "disagree": 0}}, "all methods": {"on_each_member's_sign": {"agree": 2, "disagree": 0}, "on_each_pair's_order": {"agree": 0, "disagree": 1}}, "HSE06-D3(BJ) against r²SCAN+rVV10": {"on_each_member's_sign": {"agree": 2, "disagree": 0}, "on_each_pair's_order": {"agree": 1, "disagree": 0}, "mean_difference": -0.045, "mean_absolute_difference_as_percent_of_the_mean_size": 4.5, "mean_absolute_difference_in_changes_between_members_as_percent_of_their_mean_size": 20.5}, "rev-vdW-DF2 against r²SCAN+rVV10": {"on_each_member's_sign": {"agree": 2, "disagree": 0}, "on_each_pair's_order": {"agree": 1, "disagree": 0}, "mean_difference": -0.05, "mean_absolute_difference_as_percent_of_the_mean_size": 7.9, "mean_absolute_difference_in_changes_between_members_as_percent_of_their_mean_size": 36.4}, "RPBE against r²SCAN+rVV10": {"on_each_member's_sign": {"agree": 2, "disagree": 0}, "on_each_pair's_order": {"agree": 0, "disagree": 1}, "mean_difference": 0.6, "mean_absolute_difference_as_percent_of_the_mean_size": 104.0, "mean_absolute_difference_in_changes_between_members_as_percent_of_their_mean_size": 477.3}}}, {"quantity": "the saddle's energy from the gas, in eV", "methods_and_checks": ["Plane-wave PAW DFT on slabs in VASP 6.6.1, with no zero-point terms. A learned potential proposed the structures, r²SCAN+rVV10 converged them, and any other method is a single point on those. This sort of step missed our check against measurements. Against 4 measured apparent activation energies, of silanes with silica's OH and of water with Al–CH₃, with zero-point terms added, r²SCAN+rVV10 was off by 0.27 eV on average (31% of their mean size), and too low in 2. On the same structures the error was 0.26 eV (30%) in HSE06-D3(BJ), 0.28 eV (33%) in rev-vdW-DF2, 0.48 eV (56%) in RPBE. Of 5 differences over 0.3 eV between those cases, r²SCAN+rVV10 had the right sign in 3, and was off by 0.45 eV (55%) on average. One reference was measured in supercritical CO₂, and one is our slope through two measured rates. No barrier of a metal precursor, or on a nitride, was checked. As a rough test of energies, one molecule's ligand exchanges in r²SCAN+rVV10 released this share of a whole cycle's measured heat, which includes the film's condensation: 72% for Al₂O₃. These checks, and any counts of repeated searches, are from calculations in our DFT code, another code. On our DFT code's structures for 81 cases, VASP's barriers and energies differed from that code's by a mean 0.016 eV in r²SCAN+rVV10 (1.4% of their mean size), by 0.009 eV or less in HSE06-D3(BJ) and RPBE (under 1%), and by 0.031 eV in rev-vdW-DF2 (3%). In the 38 quickest of 64 cases that were repeated whole, r²SCAN+rVV10's values differed by a median 0.013 eV (1%). But three of those searches ended with another path or site, and had values up to fourfold, or 1.5 eV, apart. RPBE has no dispersion term, so can put a state that dispersion binds, as it does a large adsorbed molecule, far too high. The methods' agreement is therefore also counted without it."], "members": [{"member": "Cl", "note": "Its own record lists a doubt.", "r²SCAN+rVV10": -0.95, "HSE06-D3(BJ)": -1.2, "rev-vdW-DF2": -0.72, "RPBE": 0.6}, {"member": "NMe₂", "note": "Its own record lists a doubt.", "r²SCAN+rVV10": -0.12, "HSE06-D3(BJ)": -0.11, "rev-vdW-DF2": 0.17, "RPBE": 2.44}], "agreement": {"margin": 0.03, "all methods but RPBE": {"on_each_member's_sign": {"agree": 1, "disagree": 1}, "on_each_pair's_order": {"agree": 1, "disagree": 0}}, "all methods": {"on_each_member's_sign": {"agree": 0, "disagree": 2}, "on_each_pair's_order": {"agree": 1, "disagree": 0}}, "HSE06-D3(BJ) against r²SCAN+rVV10": {"on_each_member's_sign": {"agree": 2, "disagree": 0}, "on_each_pair's_order": {"agree": 1, "disagree": 0}, "mean_difference": -0.12, "mean_absolute_difference_as_percent_of_the_mean_size": 24.3, "mean_absolute_difference_in_changes_between_members_as_percent_of_their_mean_size": 31.3}, "rev-vdW-DF2 against r²SCAN+rVV10": {"on_each_member's_sign": {"agree": 1, "disagree": 1}, "on_each_pair's_order": {"agree": 1, "disagree": 0}, "mean_difference": 0.26, "mean_absolute_difference_as_percent_of_the_mean_size": 48.6, "mean_absolute_difference_in_changes_between_members_as_percent_of_their_mean_size": 7.2}, "RPBE against r²SCAN+rVV10": {"on_each_member's_sign": {"agree": 0, "disagree": 2}, "on_each_pair's_order": {"agree": 1, "disagree": 0}, "mean_difference": 2.05, "mean_absolute_difference_as_percent_of_the_mean_size": 384.1, "mean_absolute_difference_in_changes_between_members_as_percent_of_their_mean_size": 121.7}}}, {"quantity": "the adsorption energy, in eV", "methods_and_checks": ["Plane-wave PAW DFT on slabs in VASP 6.6.1, with no zero-point terms. A learned potential proposed the structures, r²SCAN+rVV10 converged them, and any other method is a single point on those. This sort of step missed our check against measurements. Against 4 measured apparent activation energies, of silanes with silica's OH and of water with Al–CH₃, with zero-point terms added, r²SCAN+rVV10 was off by 0.27 eV on average (31% of their mean size), and too low in 2. On the same structures the error was 0.26 eV (30%) in HSE06-D3(BJ), 0.28 eV (33%) in rev-vdW-DF2, 0.48 eV (56%) in RPBE. Of 5 differences over 0.3 eV between those cases, r²SCAN+rVV10 had the right sign in 3, and was off by 0.45 eV (55%) on average. One reference was measured in supercritical CO₂, and one is our slope through two measured rates. No barrier of a metal precursor, or on a nitride, was checked. As a rough test of energies, one molecule's ligand exchanges in r²SCAN+rVV10 released this share of a whole cycle's measured heat, which includes the film's condensation: 72% for Al₂O₃. These checks, and any counts of repeated searches, are from calculations in our DFT code, another code. On our DFT code's structures for 81 cases, VASP's barriers and energies differed from that code's by a mean 0.016 eV in r²SCAN+rVV10 (1.4% of their mean size), by 0.009 eV or less in HSE06-D3(BJ) and RPBE (under 1%), and by 0.031 eV in rev-vdW-DF2 (3%). In the 38 quickest of 64 cases that were repeated whole, r²SCAN+rVV10's values differed by a median 0.013 eV (1%). But three of those searches ended with another path or site, and had values up to fourfold, or 1.5 eV, apart. RPBE has no dispersion term, so can put a state that dispersion binds, as it does a large adsorbed molecule, far too high. The methods' agreement is therefore also counted without it."], "members": [{"member": "Cl", "note": "Its own record lists a doubt.", "r²SCAN+rVV10": -1.91, "HSE06-D3(BJ)": -2.14, "rev-vdW-DF2": -1.6, "RPBE": -0.18}, {"member": "NMe₂", "note": "Its own record lists a doubt.", "r²SCAN+rVV10": -0.91, "HSE06-D3(BJ)": -0.9, "rev-vdW-DF2": -0.65, "RPBE": 1.37}], "agreement": {"margin": 0.03, "all methods but RPBE": {"on_each_member's_sign": {"agree": 2, "disagree": 0}, "on_each_pair's_order": {"agree": 1, "disagree": 0}}, "all methods": {"on_each_member's_sign": {"agree": 1, "disagree": 1}, "on_each_pair's_order": {"agree": 1, "disagree": 0}}, "HSE06-D3(BJ) against r²SCAN+rVV10": {"on_each_member's_sign": {"agree": 2, "disagree": 0}, "on_each_pair's_order": {"agree": 1, "disagree": 0}, "mean_difference": -0.11, "mean_absolute_difference_as_percent_of_the_mean_size": 8.5, "mean_absolute_difference_in_changes_between_members_as_percent_of_their_mean_size": 24.0}, "rev-vdW-DF2 against r²SCAN+rVV10": {"on_each_member's_sign": {"agree": 2, "disagree": 0}, "on_each_pair's_order": {"agree": 1, "disagree": 0}, "mean_difference": 0.285, "mean_absolute_difference_as_percent_of_the_mean_size": 20.2, "mean_absolute_difference_in_changes_between_members_as_percent_of_their_mean_size": 5.0}, "RPBE against r²SCAN+rVV10": {"on_each_member's_sign": {"agree": 1, "disagree": 1}, "on_each_pair's_order": {"agree": 1, "disagree": 0}, "mean_difference": 2.0, "mean_absolute_difference_as_percent_of_the_mean_size": 142.2, "mean_absolute_difference_in_changes_between_members_as_percent_of_their_mean_size": 55.0}}}, {"quantity": "the reaction energy, in eV", "methods_and_checks": ["Plane-wave PAW DFT on slabs in VASP 6.6.1, with no zero-point terms. A learned potential proposed the structures, r²SCAN+rVV10 converged them, and any other method is a single point on those. This sort of step missed our check against measurements. Against 4 measured apparent activation energies, of silanes with silica's OH and of water with Al–CH₃, with zero-point terms added, r²SCAN+rVV10 was off by 0.27 eV on average (31% of their mean size), and too low in 2. On the same structures the error was 0.26 eV (30%) in HSE06-D3(BJ), 0.28 eV (33%) in rev-vdW-DF2, 0.48 eV (56%) in RPBE. Of 5 differences over 0.3 eV between those cases, r²SCAN+rVV10 had the right sign in 3, and was off by 0.45 eV (55%) on average. One reference was measured in supercritical CO₂, and one is our slope through two measured rates. No barrier of a metal precursor, or on a nitride, was checked. As a rough test of energies, one molecule's ligand exchanges in r²SCAN+rVV10 released this share of a whole cycle's measured heat, which includes the film's condensation: 72% for Al₂O₃. These checks, and any counts of repeated searches, are from calculations in our DFT code, another code. On our DFT code's structures for 81 cases, VASP's barriers and energies differed from that code's by a mean 0.016 eV in r²SCAN+rVV10 (1.4% of their mean size), by 0.009 eV or less in HSE06-D3(BJ) and RPBE (under 1%), and by 0.031 eV in rev-vdW-DF2 (3%). In the 38 quickest of 64 cases that were repeated whole, r²SCAN+rVV10's values differed by a median 0.013 eV (1%). But three of those searches ended with another path or site, and had values up to fourfold, or 1.5 eV, apart. RPBE has no dispersion term, so can put a state that dispersion binds, as it does a large adsorbed molecule, far too high. The methods' agreement is therefore also counted without it."], "members": [{"member": "Cl", "note": "Its own record lists a doubt.", "r²SCAN+rVV10": -0.68, "HSE06-D3(BJ)": -1.0, "rev-vdW-DF2": -0.5, "RPBE": 0.48}, {"member": "NMe₂", "note": "Its own record lists a doubt.", "r²SCAN+rVV10": -0.52, "HSE06-D3(BJ)": -0.67, "rev-vdW-DF2": -0.33, "RPBE": 0.73}], "agreement": {"margin": 0.03, "all methods but RPBE": {"on_each_member's_sign": {"agree": 2, "disagree": 0}, "on_each_pair's_order": {"agree": 1, "disagree": 0}}, "all methods": {"on_each_member's_sign": {"agree": 0, "disagree": 2}, "on_each_pair's_order": {"agree": 1, "disagree": 0}}, "HSE06-D3(BJ) against r²SCAN+rVV10": {"on_each_member's_sign": {"agree": 2, "disagree": 0}, "on_each_pair's_order": {"agree": 1, "disagree": 0}, "mean_difference": -0.235, "mean_absolute_difference_as_percent_of_the_mean_size": 39.2, "mean_absolute_difference_in_changes_between_members_as_percent_of_their_mean_size": 106.2}, "rev-vdW-DF2 against r²SCAN+rVV10": {"on_each_member's_sign": {"agree": 2, "disagree": 0}, "on_each_pair's_order": {"agree": 1, "disagree": 0}, "mean_difference": 0.185, "mean_absolute_difference_as_percent_of_the_mean_size": 30.8, "mean_absolute_difference_in_changes_between_members_as_percent_of_their_mean_size": 6.2}, "RPBE against r²SCAN+rVV10": {"on_each_member's_sign": {"agree": 0, "disagree": 2}, "on_each_pair's_order": {"agree": 1, "disagree": 0}, "mean_difference": 1.21, "mean_absolute_difference_as_percent_of_the_mean_size": 200.8, "mean_absolute_difference_in_changes_between_members_as_percent_of_their_mean_size": 56.2}}}]}